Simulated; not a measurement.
{"formula": "Sr6HfO8", "space_group": "Fm-3m", "property": "lattice thermal conductivity", "of": {"temperature_K": 300}, "method": {"name": "the phonons' Boltzmann equation with three-phonon, four-phonon and isotope scattering, and wave-like tunnelling between branches, on forces from r²SCAN", "program": "The DFT code, phono3py 4.13 and FourPhonon 1.3, with our own scripts for the force constants", "known_error": "In our test of r²SCAN near 300 K on 44 crystals that are bonded in three dimensions, it lay typically 13% above single crystals' measured values and 50% above polycrystals', and one in ten was off by a factor of 2."}, "notes": ["The crystal is taken as perfectly ordered, and any mixing of its elements on one kind of site, as in a solid solution, would usually lower the conductivity, and greatly if their masses differ widely.", "The conductivity is a mean over directions, for the perfect lattice as it is at 0 K, whether or not that survives to this temperature.", "The force constants were fitted to the forces in 42 randomly displaced supercells, with Born charges found by perturbation theory with r²SCAN.", "The strongest bonds set the cubic forces' share, which says little of a loosely held atom.", "The carriers' medians are weighted by the heat that each mode carries, and that of the free path needn't be the product of the other two. These medians follow whichever modes still carry the heat, so more scattering can raise them.", "Branches are counted from the lowest at each wavevector.", "The phonons' mesh has 729 wavevectors, and a listed mode's share of the heat is that of all its equivalent wavevectors together. The modes nearest Γ also stand for the longer waves that the mesh misses, so their shares, and those of the lowest frequencies, depend on the mesh.", "Tunnelling between branches is in the conductivity, and is left out of the shares of the heat and of the medians.", "The grains' walls are taken to scatter every phonon.", "Wavevectors q are in the reciprocal axes of the conventional cell.", "The values leave out spin–orbit coupling.", "The remaining notes are on the crystal's structure and ground state.", "The gap in r²SCAN is typically 20 to 30% too narrow, by our tests."], "structure": {"cell": {"a": 10.132}, "sites": [["Sr", "24d", 0, 0.25, 0.25], ["Hf", "4a", 0, 0, 0], ["O", "8c", 0.25, 0.25, 0.25], ["O", "24e", 0.2098, 0, 0]], "relaxed_in": "r²SCAN", "starting_structure": "a calculated one, made by putting other elements into a structure from the Materials Project or the Crystallography Open Database and relaxing it with the learned potential PET-OMat"}, "values": {"conductivity_W_per_m_K": 4.8, "isotopically_pure_conductivity_W_per_m_K": 4.8, "conductivity_in_100_nm_grains_W_per_m_K": 3.1, "frequency_below_which_heat_is_carried_in_100_nm_grains_cm-1": {"50%": 77, "90%": 195}, "percent_of_heat_by_the_lowest_three_branches_in_100_nm_grains": 55, "lattice_thermal_diffusivity_mm2_per_s": 2.3, "isochoric_heat_capacity_MJ_per_m3_K": 2.07, "heat_carriers": {"median_free_path_nm": 44, "median_speed_km_per_s": 3.1, "median_lifetime_ps": 11, "percent_of_heat_capacity_that_carries_half_the_heat": 0.68}, "frequency_below_which_heat_is_carried_cm-1": {"50%": 51, "90%": 143}, "percent_of_heat_by_frequency_cm-1": {"0 to 25": 17, "25 to 50": 28, "50 to 75": 22, "75 to 100": 12, "100 to 125": 8, "125 to 150": 5, "150 to 175": 2, "175 to 200": 1, "200 to 225": 1, "over 225": 5}, "percent_of_heat_by_branch": {"1": 22, "2": 25, "3": 24, "4": 3, "5": 2, "6": 6, "7 to 45": 19}, "modes_that_carry_the_most_heat": [{"branch": 3, "at": "q = (1/9, 1/9, 1/9)", "equivalent_wavevectors": 8, "frequency_cm-1": 36, "speed_km_per_s": 5.6, "lifetime_ps": 52, "percent_of_heat": 11.3}, {"branch": 2, "at": "q = (2/9, 0, 0)", "equivalent_wavevectors": 6, "frequency_cm-1": 24, "speed_km_per_s": 3.1, "lifetime_ps": 100, "percent_of_heat": 4.9}, {"branch": 1, "at": "q = (2/9, 0, 0)", "equivalent_wavevectors": 6, "frequency_cm-1": 24, "speed_km_per_s": 3.1, "lifetime_ps": 100, "percent_of_heat": 4.9}, {"branch": 1, "at": "q = (2/9, 2/9, 0)", "equivalent_wavevectors": 12, "frequency_cm-1": 33, "speed_km_per_s": 3.2, "lifetime_ps": 54, "percent_of_heat": 4.5}, {"branch": 2, "at": "q = (1/9, 1/9, 1/9)", "equivalent_wavevectors": 8, "frequency_cm-1": 21, "speed_km_per_s": 3.2, "lifetime_ps": 48, "percent_of_heat": 3.5}, {"branch": 1, "at": "q = (1/9, 1/9, 1/9)", "equivalent_wavevectors": 8, "frequency_cm-1": 21, "speed_km_per_s": 3.2, "lifetime_ps": 48, "percent_of_heat": 3.5}, {"branch": 3, "at": "q = (2/9, 0, 0)", "equivalent_wavevectors": 6, "frequency_cm-1": 42, "speed_km_per_s": 5.6, "lifetime_ps": 21, "percent_of_heat": 3.2}, {"branch": 1, "at": "q = (1/3, 1/9, 1/9)", "equivalent_wavevectors": 24, "frequency_cm-1": 38, "speed_km_per_s": 2.9, "lifetime_ps": 22, "percent_of_heat": 2.7}], "heat_capacity_weighted_anharmonic_linewidth_percent_of_frequency": 2.8, "cubic_forces_at_classical_thermal_displacements_percent_of_harmonic": 16, "four_phonon_percent_of_heat_carrying_phonons_scattering": 5, "tunnelling_percent_of_conductivity": 7}, "ground_state": {"method": "r²SCAN", "program": "dft", "energy_above_hull_meV_per_atom": 24, "magnetic_order": "none"}, "notes_on_the_results": {"notes": ["The conductivity would be 5% higher without four-phonon scattering, and unchanged in the relaxation-time approximation.", "Our own correction for the longest sound waves, which phono3py's mesh samples poorly, gives 14% of the conductivity.", "Tunnelling isn't calculated again for the mean values without four-phonon scattering, with one isotope of each element and in grains, but is held at 0.33 W/(m K).", "By the fitted force constants, the lowest optical mode at Γ is 70 cm⁻¹, with 99% of its kinetic energy on Sr; and the lowest mode of the waves that double the cell, at L, is 66 cm⁻¹, moving the atoms mostly across the wavevector, with 71% of its kinetic energy on Sr and 21% on Hf.", "A separate calculation of its harmonic spectrum, by frozen waves, found no imaginary mode at its own wavevectors."]}, "run_times": {"this_property": ["Drawing of randomly displaced supercells: 1 s on 4 vCPUs (AMD EPYC).", "r²SCAN single point, 34 runs: from 18 s (60 atoms, 2 k-points) to 31 s (60 atoms, 4 k-points) on 4 vCPUs (AMD EPYC), summing to 13 min.", "r²SCAN single point, 12 runs: from 11 s (45 atoms, 9 k-points) to 22 s (75 atoms, 2×2×2 k-mesh) on 16 vCPUs (AMD EPYC), summing to 2.8 min.", "r²SCAN DFPT permittivity and Born charges with their ground state (15 atoms, 4×4×4 k-mesh, further k-points of its own for the field's response): 10 s on 16 vCPUs (AMD EPYC).", "phono3py and FourPhonon, phonon Boltzmann transport with three-phonon scattering and randomly sampled four-phonon processes, after a fit of force constants to given forces (15 atoms, 729 three-phonon q-points): 1.8 min on 16 vCPUs (AMD EPYC).", "Together these used 2.1 vCPU-hours."]}}